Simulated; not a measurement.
{"material": "amorphous In₅₉Hf₃₀Sn₁₁ oxide", "family": "amorphous oxide semiconductors", "design": {"base": "In", "second": "Sn", "second_percent": 11, "third": "Hf", "third_percent": 30, "fourth": null, "fourth_percent": 0}, "nominal_atomic_percent": {"Hf": 11.09, "In": 21.81, "O": 63.03, "Sn": 4.07}, "method": "One cell of this glass, which learned potentials quenched from the melt and DFT then relaxed. One cell's values scatter about the glass's. Springs kept the hot anions from pairing. So fast a quench leaves more disorder than a real glass has, and the composition may really crystallise or unmix. VASP then calculated the cells in r²SCAN+rVV10 at one k-point, without spin. A cell counts as relaxed if no force is over 0.15 eV/Å. A learned potential proposes how the ions follow a strain or a field, and directions in which it slides are pinned. That can leave one cell's modulus a fifth too high. The moduli are Voigt's averages, an upper bound. Neighbours are counted within 1.32 times the cation's usual distance to its three nearest anions, and their means are over the cations. The mean bond length averages each kind of bond's median. The formation energy is from the elements' crystals and molecules, whose runs had their own cutoff and k-meshes, with no correction. The electrons' responses are plain r²SCAN's. ε∞ is from our DFT code, by perturbation theory on a 3×3×3 mesh, with the cells as VASP had relaxed them. The ions' part of κ is VASP's, with Born charges from a finite field at one k-point. The spectrum is VASP's, of independent electrons on a 3×3×3 mesh, with the empty bands raised by HSE06's shift. Tauc's line is fitted where α is 30,000 to 200,000 per cm, and no gap is given where it ends well below the cells' lowest transitions. The index is at 633 nm, from our DFT code's ε∞, with that spectrum's dispersion.", "check_against_measurements": {"summary": "Against measurements on dense films and bulk glasses of oxides and oxynitrides, this method's mean error, and its root-mean-square error in a change, were: density 1% low and 5% (45 cases); Young's modulus 18% low and 21% (29 cases); index 1% high and 3% (34 cases); dielectric constant κ 3% low and 37% (76 cases); Tauc gap 13% low and 23% (31 cases, and 1 with no value). Over amorphous materials of all sorts, they were 1% high and 2% for 50 bond lengths, and 1% high and 13% for 53 coordination numbers. No formation energy or thermal conductivity was compared. Those cases had ε∞ from VASP's finite field at one k-point, so the index and κ with our DFT code's ε∞ haven't been compared with measurements.", "properties": {"density": {"bar": "met", "least_change_taken_as_resolved": "12%"}, "Young's modulus": {"bar": "missed, with an error in a change of 21% (23% among films), against a bar of 11% and 64% for predicting no change", "least_change_taken_as_resolved": "26%"}, "refractive index": {"bar": "missed, with an error in a change of 4.1% among films, against a bar of 3.5% and 19% for predicting no change", "least_change_taken_as_resolved": "7%"}, "dielectric constant κ": {"bar": "missed, with an error in a change of 37% (45% among films), against a bar of 15% and 90% for predicting no change", "least_change_taken_as_resolved": "57%"}, "mean bond length": {"bar": "missed, with an error in a change of 2.7% among films, against a bar of 2% and 22% for predicting no change", "least_change_taken_as_resolved": "4%"}, "mean coordination number": {"bar": "missed, with an error in a change of 13% (15% among films), against a bar of 10% and 69% for predicting no change", "least_change_taken_as_resolved": "17%"}}}, "atoms_in_the_cell": {"Hf": 11, "In": 22, "O": 63, "Sn": 4}, "density_g_per_cm3": 7.463, "youngs_modulus_gpa": 114.541, "mean_coordination": 5.811, "mean_bond_length_angstrom": 2.128, "formation_energy_ev_per_atom": -2.396, "static_dielectric_constant": 16.017, "refractive_index": 2.096, "bulk_modulus_gpa": 121.527, "shear_modulus_gpa": 42.646, "electronic_dielectric_constant": 4.228, "hse06_gap_between_levels_at_gamma_ev": 3.206, "failures": [], "structure_from_the_learned_potential": {"cubic_cell_side_angstrom": 11.002, "positions_angstrom": {"Hf": [[8.502, 7.676, 0.383], [10.448, 3.309, 0.744], [3.61, 0.301, 9.146], [9.934, 1.264, 3.87], [5.188, 6.871, 10.85], [1.668, 9.541, 3.412], [6.266, 8.632, 8.148], [9.039, 4.996, 3.221], [5.917, 1.519, 10.538], [10.355, 8.796, 8.873], [7.026, 1.758, 2.64]], "In": [[8.524, 6.785, 6.143], [3.898, 1.283, 3.799], [5.507, 1.915, 6.416], [5.548, 5.35, 7.818], [2.109, 1.213, 0.826], [1.579, 3.861, 3.38], [2.721, 6.851, 8.511], [3.637, 6.64, 4.845], [2.629, 4.098, 6.8], [9.94, 3.625, 6.114], [0.131, 1.784, 8.889], [5.793, 9.891, 1.296], [7.879, 3.566, 8.527], [3.239, 4.135, 10.723], [10.558, 5.562, 8.779], [2.312, 8.482, 0.142], [6.671, 10.081, 4.818], [9.373, 10.991, 0.877], [0.678, 6.829, 5.802], [5.144, 4.122, 3.013], [6.587, 7.129, 3.26], [1.447, 1.232, 6.113]], "O": [[10.206, 0.532, 5.719], [6.669, 5.16, 9.687], [9.703, 6.988, 9.922], [8.985, 4.733, 0.815], [8.196, 9.424, 8.007], [9.235, 2.102, 7.772], [9.062, 4.932, 7.485], [4.289, 5.276, 6.209], [1.256, 8.523, 1.825], [7.599, 5.874, 4.479], [5.989, 9.013, 3.168], [1.238, 5.643, 7.587], [2.033, 10.442, 5.409], [10.11, 5.548, 5.041], [4.757, 0.082, 5.297], [9.059, 3.084, 4.361], [5.592, 8.641, 6.124], [2.97, 6.452, 10.603], [1.948, 5.321, 4.826], [9.623, 9.352, 10.649], [3.354, 2.328, 5.849], [5.375, 0.566, 2.479], [10.232, 7.525, 7.23], [8.326, 8.602, 4.874], [4.389, 8.372, 0.81], [5.857, 2.743, 1.15], [2.018, 1.103, 8.221], [4.895, 4.989, 0.723], [10.666, 3.725, 9.745], [0.266, 8.33, 4.397], [5.249, 1.53, 8.564], [2.441, 10.529, 10.618], [10.567, 10.494, 2.881], [9.285, 6.916, 2.396], [0.771, 2.116, 4.2], [7.004, 6.913, 7.508], [3.297, 8.585, 4.133], [2.644, 7.718, 6.534], [7.644, 2.68, 10.315], [3.371, 3.097, 2.841], [3.57, 4.575, 8.691], [10.517, 10.759, 8.343], [1.573, 3.324, 0.801], [6.843, 8.188, 10.255], [9.295, 1.964, 1.931], [6.876, 6.537, 1.18], [6.489, 3.636, 7.048], [1.246, 8.255, 9.264], [7.103, 0.439, 6.424], [4.799, 6.084, 3.286], [5.796, 2.464, 4.211], [0.715, 3.025, 6.978], [8.032, 0.409, 3.762], [5.258, 10.645, 10.38], [4.809, 7.232, 8.827], [3.746, 1.976, 10.641], [8.375, 9.203, 1.795], [10.962, 1.288, 0.016], [7.306, 0.494, 0.816], [2.43, 0.272, 2.629], [10.846, 4.354, 2.475], [7.284, 4.042, 2.578], [4.199, 9.791, 7.975]], "Sn": [[3.704, 9.465, 6.019], [8.888, 0.166, 7.19], [9.598, 8.695, 3.341], [7.0, 4.388, 0.525]]}}, "structure_relaxed_by_dft": {"cubic_cell_side_angstrom": 10.994, "positions_angstrom": {"Hf": [[8.519, 7.629, 0.403], [10.437, 3.306, 0.731], [3.627, 0.3, 9.142], [9.93, 1.258, 3.871], [5.196, 6.845, 10.847], [1.637, 9.519, 3.413], [6.242, 8.674, 8.188], [9.038, 5.014, 3.205], [5.936, 1.504, 10.526], [10.364, 8.789, 8.885], [7.048, 1.772, 2.632]], "In": [[8.497, 6.816, 6.153], [3.91, 1.25, 3.746], [5.495, 1.93, 6.399], [5.558, 5.378, 7.809], [2.103, 1.207, 0.816], [1.576, 3.872, 3.403], [2.715, 6.849, 8.508], [3.611, 6.636, 4.855], [2.621, 4.096, 6.816], [9.937, 3.636, 6.095], [0.124, 1.779, 8.871], [5.892, 9.85, 1.272], [7.878, 3.559, 8.506], [3.248, 4.117, 10.712], [10.535, 5.552, 8.764], [2.361, 8.471, 0.165], [6.657, 10.075, 4.835], [9.39, 10.971, 0.873], [0.661, 6.843, 5.806], [5.108, 4.091, 2.938], [6.495, 7.108, 3.241], [1.473, 1.234, 6.104]], "O": [[10.199, 0.496, 5.704], [6.65, 5.176, 9.696], [9.679, 6.982, 9.893], [8.988, 4.763, 0.823], [8.173, 9.448, 8.054], [9.21, 2.086, 7.746], [9.038, 4.94, 7.462], [4.265, 5.308, 6.237], [1.283, 8.467, 1.834], [7.615, 5.93, 4.449], [5.975, 9.014, 3.188], [1.23, 5.638, 7.592], [2.012, 10.418, 5.41], [10.1, 5.551, 5.022], [4.733, 0.084, 5.284], [9.047, 3.08, 4.339], [5.584, 8.626, 6.13], [2.997, 6.44, 10.608], [1.932, 5.315, 4.85], [9.657, 9.302, 10.694], [3.357, 2.35, 5.842], [5.397, 0.557, 2.421], [10.219, 7.544, 7.233], [8.352, 8.673, 4.946], [4.433, 8.361, 0.829], [5.871, 2.742, 1.143], [2.028, 1.103, 8.224], [4.885, 4.975, 0.748], [10.588, 3.709, 9.72], [0.231, 8.331, 4.392], [5.261, 1.542, 8.557], [2.49, 10.511, 10.627], [10.55, 10.477, 2.861], [9.315, 6.934, 2.379], [0.762, 2.12, 4.209], [7.003, 6.947, 7.541], [3.276, 8.565, 4.131], [2.614, 7.728, 6.544], [7.659, 2.687, 10.306], [3.329, 3.061, 2.79], [3.575, 4.561, 8.692], [10.498, 10.753, 8.358], [1.554, 3.314, 0.725], [6.845, 8.172, 10.272], [9.296, 1.967, 1.928], [6.871, 6.515, 1.195], [6.472, 3.65, 7.037], [1.259, 8.253, 9.283], [7.081, 0.443, 6.435], [4.74, 6.037, 3.293], [5.778, 2.456, 4.177], [0.708, 3.016, 6.976], [8.026, 0.411, 3.759], [5.32, 10.604, 10.32], [4.8, 7.249, 8.836], [3.781, 1.947, 10.652], [8.305, 9.187, 1.787], [10.954, 1.284, 0.012], [7.341, 0.51, 0.8], [2.395, 0.26, 2.625], [10.849, 4.349, 2.46], [7.286, 4.045, 2.579], [4.218, 9.789, 7.963]], "Sn": [[3.695, 9.454, 6.011], [8.881, 0.15, 7.17], [9.539, 8.709, 3.354], [7.013, 4.379, 0.516]]}}, "run_times": ["r²SCAN response to a field in our DFT code, 4 runs (100 atoms): 32 to 42 s each on one H100."]}